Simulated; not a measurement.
{"material": "K on GaSb(001)", "family": "semiconductors under one contact", "design": {"semiconductor": "GaSb", "face": "(001)", "contact": "K"}, "name": "K on GaSb(001)", "semiconductor": "GaSb", "semiconductor_face": "(001)", "contact": "K", "contact_structure": "bcc", "contact_space_group": "Im-3m", "spin": "none, so any magnetic order is left out", "terminating_element": null, "segregated_element": null, "method": "Periodic cells of alternating semiconductor and contact, each with two interfaces and its own orientation of the contact, which takes the strain. The learned potential PET-MAD chose each cell's endings and arrangement. Our DFT code then relaxed all but the semiconductor's middle in r²SCAN (PAW, 480 eV). A barrier joins r²SCAN's Fermi level to the bulk's HSE06 band edges through the electrostatic potential in that middle, with spin–orbit coupling in the valence edge. It and the interface energy are means of the cell's two interfaces. The interface energy is against the bulk semiconductor and the strained contact, whose strain energy is the learned potential's, at the chemical potentials given, which are in the middle of any range that is left free, and against the pure element for any added atoms. That with no reservoir has each cell at the potentials that favour it least, of those that the two crystals allow. A relaxation has settled once its forces are under 0.12 eV/Å and the next step promises under 0.03 eV, or once they are under 0.35 eV/Å and two steps have gained under 0.03 eV.", "check_against_measurements": {"summary": "The calculated electron barriers were compared with 84 published values, for cleanly laid metals and a few silicides on 16 semiconductors, and their difference between two semiconductors under one contact was 0.42 eV off (root mean square), or 0.38 eV without two partly finished cases. Diamond, SiC, GaN and ZnO were then set aside, as their barriers had been 0.6 to 1.2 eV off in separate checks of changing the contact, and on the other eleven it was 0.30 eV off, against 0.58 eV for predicting none, with barriers that were 0.16 eV too low on average, and nearly 0.4 eV on ZnS, ZnTe and CdTe. The difference between two contacts on one III–V crystal was worse than predicting none, and so was that between two nitrides or other such compounds on Si or Ge. On Ge, counting a later comparison, six of the seven contacts that were calculated under 0.35 eV measure 0.49 to 0.60. The ordered alloys, InAs, GaSb, AlSb, AlP, BP, BAs, BeTe, CdSe, the polar faces of CdS, compound contacts on any of these but Si and Ge, hole barriers, interface energies and the effect of changing the face are unchecked.", "properties": {"electron barrier": {"bar": "missed, with an error in a change of 0.42 eV, against a bar of 0.40 and 1.50 for predicting no change, once two partly finished cases are counted", "least_change_taken_as_resolved": "0.45 eV"}}, "failed": {"a barrier's change between two contacts on one III–V crystal": "an error in a change of 0.22 eV, against a bar of 0.40 and 0.17 for predicting no change", "a barrier's change between two nitrides or other such compounds on Si or Ge": "an error in a change of 0.36 eV, against a bar of 0.40 and 0.26 for predicting no change"}}, "notes": ["every interface is clean and at 0 K; the search lets the outer 3 to 4 Å of each crystal mix, which for a reactive metal can take up most or all of the contact, as that may be only 11 Å thick", "the search is short and can miss the lowest arrangement, and the barriers have no image lowering or band bending", "the k-mesh is shifted to leave out the zone's centre, so states at a band's very edge aren't sampled; a negative barrier means that the Fermi level lies in the band, and its size is rough", "VASP supplied the band edges' small steps from the k-mesh to the true extrema, and the spin–orbit shift"], "caution": "Some of these results are doubtful; see the notes after them.", "electron_barrier_eV": -0.0, "hole_barrier_eV": 0.54, "hse06_band_gap_eV": 0.54, "interface_energy_J_per_m2": -0.65, "interface_energy_with_no_reservoir_J_per_m2": -0.5, "values_are": "means over the cells", "cells_without_a_result": 0, "barrier_standard_error_eV": 0.14, "barrier_standard_error_is": "from the 0.14 eV by which such a contact's cells usually scatter", "chemical_potentials_against_the_elements_eV": {"Ga": -0.23, "Sb": -0.23, "K": 0.0}, "cells": [{"contact_face": "(110)", "contact_strains_percent": [-0.6, -6.3], "area_angstrom2": 112.8, "formula": "Ga48K25Sb57", "electron_barrier_eV": -0.0, "hole_barrier_eV": 0.54, "interface_energy_J_per_m2": -0.65, "k_mesh": [4, 2, 1], "largest_force_eV_per_angstrom": 0.06, "relaxation_settled": true, "thickest_mixed_layer_angstrom": 3.5, "contact_atoms": 25, "contact_atoms_over_3.6_angstrom_from_the_semiconductors": 5, "structure_from_the_learned_potential": {"lattice_angstrom": [[8.672, 0.0, 0.0], [0.0, 13.008, 0.0], [-1.812, 3.418, 40.877]], "species": ["Sb", "Sb", "K", "K", "K", "K", "K", "K", "Sb", "Sb", "Sb", "Sb", "Sb", "Sb", "Ga", "Ga", "Ga", "Ga", "Ga", "Ga", "Sb", "Sb", "Sb", "Sb", "Sb", "Sb", "Ga", "Ga", "Ga", "Ga", "Ga", "Ga", "Sb", "Sb", "Sb", "Sb", "Sb", "Sb", "Ga", "Ga", "Ga", "Ga", "Ga", "Ga", "Sb", "Sb", "Sb", "Sb", "Sb", "Sb", "Ga", "Ga", "Ga", "Ga", "Ga", "Ga", "Sb", "Sb", "Sb", "Sb", "Sb", "Sb", "Ga", "Ga", "Ga", "Ga", "Ga", "Ga", "Sb", "Sb", "Sb", "Sb", "Sb", "Sb", "Ga", "Ga", "Ga", "Ga", "Ga", "Ga", "Sb", "Sb", "Sb", "Sb", "Sb", "Sb", "Ga", "Ga", "Ga", "Ga", "Ga", "Ga", "Sb", "Sb", "Sb", "Sb", "Sb", "Sb", "Ga", "Ga", "Ga", "Ga", "Ga", "Ga", "Sb", "Sb", "Sb", "Sb", "Sb", "Sb", "K", "K", "K", "K", "K", "K", "K", "Sb", "K", "K", "K", "K", "K", "K", "K", "K", "K", "K", "K", "K"], "cartesian_positions_angstrom": [[-0.335, 12.45, -17.12], [-0.042, 2.19, -16.028], [2.066, 8.942, -15.416], [6.568, 9.257, -15.533], [2.243, 4.722, -14.454], [6.441, 4.778, -14.324], [6.704, 12.733, -14.019], [1.997, 12.754, -14.312], [4.352, 2.158, -13.473], [0.005, 2.526, -13.155], [4.34, 7.295, -13.045], [8.665, 7.218, -13.014], [4.325, 10.198, -12.965], [8.674, 10.114, -12.866], [6.373, 2.196, -11.743], [2.31, 2.169, -11.774], [6.487, 6.728, -11.44], [2.185, 6.715, -11.457], [2.18, 10.641, -11.362], [6.484, 10.627, -11.351], [2.191, 4.355, -10.156], [6.487, 4.369, -10.136], [2.176, 0.006, -10.128], [6.503, 0.006, -10.121], [6.491, 8.65, -9.673], [2.18, 8.648, -9.692], [0.009, 4.339, -8.563], [0.006, 13.03, -8.538], [4.337, 13.016, -8.533], [4.332, 4.342, -8.532], [8.678, 8.669, -8.246], [4.328, 8.661, -8.221], [4.336, 2.173, -6.96], [4.335, 6.433, -6.865], [4.336, 10.905, -6.879], [0.002, 2.182, -6.965], [0.002, 6.437, -6.883], [0.001, 10.908, -6.887], [6.504, 10.84, -5.366], [6.504, 2.168, -5.366], [6.504, 6.504, -5.366], [2.168, 10.84, -5.366], [2.168, 2.168, -5.366], [2.168, 6.504, -5.366], [6.504, 13.008, -3.833], [6.504, 4.336, -3.833], [6.504, 8.672, -3.833], [2.168, 13.008, -3.833], [2.168, 4.336, -3.833], [2.168, 8.672, -3.833], [0.0, 8.672, -2.3], [0.0, 0.0, -2.3], [0.0, 4.336, -2.3], [4.336, 8.672, -2.3], [4.336, 0.0, -2.3], [4.336, 4.336, -2.3], [0.0, 10.84, -0.766], [0.0, 2.168, -0.766], [0.0, 6.504, -0.766], [4.336, 10.84, -0.766], [4.336, 2.168, -0.766], [4.336, 6.504, -0.766], [2.168, 6.504, 0.766], [2.168, 10.84, 0.766], [2.168, 2.168, 0.766], [6.504, 6.504, 0.766], [6.504, 10.84, 0.766], [6.504, 2.168, 0.766], [2.168, 8.672, 2.3], [2.168, 13.008, 2.3], [2.168, 4.336, 2.3], [6.504, 8.672, 2.3], [6.504, 13.008, 2.3], [6.504, 4.336, 2.3], [4.336, 4.336, 3.833], [4.336, 8.672, 3.833], [4.336, 0.0, 3.833], [0.0, 4.336, 3.833], [0.0, 8.672, 3.833], [0.0, 0.0, 3.833], [4.336, 6.504, 5.366], [4.336, 10.84, 5.366], [4.336, 2.168, 5.366], [0.0, 6.504, 5.366], [0.0, 10.84, 5.366], [0.0, 2.168, 5.366], [6.505, 2.164, 6.817], [6.506, 6.421, 6.845], [6.508, 10.925, 6.834], [2.164, 2.163, 7.002], [2.165, 6.5, 6.963], [2.161, 10.848, 6.962], [6.52, 8.684, 8.167], [6.515, 4.258, 8.364], [6.506, 0.062, 8.371], [2.152, 4.371, 8.585], [2.145, 12.964, 8.599], [2.154, 8.679, 8.578], [4.537, 8.69, 9.849], [4.451, 4.208, 10.003], [8.46, 8.68, 9.91], [4.46, 0.08, 10.029], [8.541, 4.248, 10.07], [8.514, 0.102, 10.085], [5.014, 6.536, 11.362], [7.937, 6.551, 11.497], [5.022, 10.782, 11.506], [7.948, 10.781, 11.541], [4.343, 2.143, 11.709], [8.629, 2.196, 11.788], [2.229, 4.829, 12.563], [2.153, 12.596, 12.395], [2.144, 8.61, 12.516], [6.501, 0.159, 13.632], [6.291, 4.26, 13.595], [5.91, 8.27, 14.245], [2.284, 2.408, 14.984], [3.862, 5.449, 15.982], [6.357, 3.35, 17.506], [2.404, 3.84, 18.747], [1.104, 7.293, 16.966], [7.838, 11.704, 18.177], [5.095, 7.366, 18.602], [3.466, 11.623, 17.306], [7.887, 5.294, 21.593], [3.512, 5.008, 23.738], [2.156, 9.688, 21.584], [0.366, 1.247, 21.804], [6.504, 9.135, 22.781], [4.868, 1.024, 21.291]]}, "structure_relaxed_in_r2scan": {"lattice_angstrom": [[8.672, 0.0, 0.0], [0.0, 13.008, 0.0], [-1.78, 3.413, 40.932]], "species": ["Sb", "Sb", "K", "K", "K", "K", "K", "K", "Sb", "Sb", "Sb", "Sb", "Sb", "Sb", "Ga", "Ga", "Ga", "Ga", "Ga", "Ga", "Sb", "Sb", "Sb", "Sb", "Sb", "Sb", "Ga", "Ga", "Ga", "Ga", "Ga", "Ga", "Sb", "Sb", "Sb", "Sb", "Sb", "Sb", "Ga", "Ga", "Ga", "Ga", "Ga", "Ga", "Sb", "Sb", "Sb", "Sb", "Sb", "Sb", "Ga", "Ga", "Ga", "Ga", "Ga", "Ga", "Sb", "Sb", "Sb", "Sb", "Sb", "Sb", "Ga", "Ga", "Ga", "Ga", "Ga", "Ga", "Sb", "Sb", "Sb", "Sb", "Sb", "Sb", "Ga", "Ga", "Ga", "Ga", "Ga", "Ga", "Sb", "Sb", "Sb", "Sb", "Sb", "Sb", "Ga", "Ga", "Ga", "Ga", "Ga", "Ga", "Sb", "Sb", "Sb", "Sb", "Sb", "Sb", "Ga", "Ga", "Ga", "Ga", "Ga", "Ga", "Sb", "Sb", "Sb", "Sb", "Sb", "Sb", "K", "K", "K", "K", "K", "K", "K", "Sb", "K", "K", "K", "K", "K", "K", "K", "K", "K", "K", "K", "K"], "cartesian_positions_angstrom": [[-0.37, 12.429, -17.122], [-0.106, 2.18, -16.013], [2.08, 8.918, -15.47], [6.625, 9.239, -15.568], [2.239, 4.726, -14.573], [6.442, 4.79, -14.429], [6.675, 12.738, -14.036], [2.01, 12.76, -14.377], [4.35, 2.199, -13.448], [0.006, 2.53, -13.138], [4.338, 7.274, -13.024], [8.67, 7.217, -12.982], [4.332, 10.19, -12.956], [8.688, 10.122, -12.866], [6.375, 2.21, -11.736], [2.311, 2.178, -11.763], [6.484, 6.717, -11.441], [2.189, 6.707, -11.453], [2.188, 10.641, -11.362], [6.493, 10.626, -11.355], [2.189, 4.352, -10.138], [6.486, 4.367, -10.116], [2.179, 0.009, -10.123], [6.5, 0.01, -10.119], [6.493, 8.644, -9.681], [2.183, 8.644, -9.696], [0.008, 4.34, -8.565], [0.005, 13.028, -8.548], [4.337, 13.012, -8.538], [4.33, 4.344, -8.53], [8.68, 8.671, -8.246], [4.331, 8.658, -8.219], [4.336, 2.17, -6.959], [4.335, 6.428, -6.859], [4.336, 10.909, -6.876], [0.001, 2.18, -6.965], [0.001, 6.432, -6.882], [0.001, 10.916, -6.887], [6.504, 10.84, -5.366], [6.504, 2.168, -5.366], [6.504, 6.504, -5.366], [2.168, 10.84, -5.366], [2.168, 2.168, -5.366], [2.168, 6.504, -5.366], [6.504, 13.008, -3.833], [6.504, 4.336, -3.833], [6.504, 8.672, -3.833], [2.168, 13.008, -3.833], [2.168, 4.336, -3.833], [2.168, 8.672, -3.833], [0.0, 8.672, -2.3], [0.0, 0.0, -2.3], [0.0, 4.336, -2.3], [4.336, 8.672, -2.3], [4.336, 0.0, -2.3], [4.336, 4.336, -2.3], [0.0, 10.84, -0.766], [0.0, 2.168, -0.766], [0.0, 6.504, -0.766], [4.336, 10.84, -0.766], [4.336, 2.168, -0.766], [4.336, 6.504, -0.766], [2.168, 6.504, 0.766], [2.168, 10.84, 0.766], [2.168, 2.168, 0.766], [6.504, 6.504, 0.766], [6.504, 10.84, 0.766], [6.504, 2.168, 0.766], [2.168, 8.672, 2.3], [2.168, 13.008, 2.3], [2.168, 4.336, 2.3], [6.504, 8.672, 2.3], [6.504, 13.008, 2.3], [6.504, 4.336, 2.3], [4.336, 4.336, 3.833], [4.336, 8.672, 3.833], [4.336, 0.0, 3.833], [0.0, 4.336, 3.833], [0.0, 8.672, 3.833], [0.0, 0.0, 3.833], [4.336, 6.504, 5.366], [4.336, 10.84, 5.366], [4.336, 2.168, 5.366], [0.0, 6.504, 5.366], [0.0, 10.84, 5.366], [0.0, 2.168, 5.366], [6.507, 2.164, 6.828], [6.506, 6.411, 6.849], [6.51, 10.94, 6.837], [2.164, 2.163, 7.013], [2.165, 6.482, 6.971], [2.16, 10.867, 6.969], [6.519, 8.686, 8.157], [6.522, 4.257, 8.38], [6.505, 0.066, 8.386], [2.156, 4.363, 8.591], [2.143, 12.973, 8.6], [2.151, 8.679, 8.559], [4.542, 8.689, 9.842], [4.462, 4.182, 10.024], [8.447, 8.687, 9.908], [4.457, 0.104, 10.044], [8.544, 4.223, 10.094], [8.512, 0.136, 10.103], [5.021, 6.535, 11.355], [7.942, 6.547, 11.49], [5.016, 10.789, 11.489], [7.948, 10.802, 11.522], [4.362, 2.137, 11.719], [8.609, 2.2, 11.802], [2.242, 4.797, 12.569], [2.148, 12.638, 12.446], [2.136, 8.612, 12.536], [6.504, 0.179, 13.648], [6.3, 4.23, 13.591], [5.881, 8.258, 14.278], [2.343, 2.398, 14.988], [3.867, 5.462, 15.951], [6.34, 3.336, 17.509], [2.392, 3.88, 18.748], [1.104, 7.316, 16.952], [7.835, 11.625, 18.216], [5.116, 7.433, 18.544], [3.471, 11.668, 17.397], [7.911, 5.268, 21.641], [3.525, 4.995, 23.706], [2.18, 9.708, 21.536], [0.264, 1.22, 21.725], [6.529, 9.107, 22.68], [4.832, 0.996, 21.333]]}}], "notes_on_the_results": {"notes": ["in cell 1 the two interfaces together are rich in the semiconductor's anions, as the search could choose among a face's endings and add atoms; a real contact with fewer to draw on could have another barrier", "at electron barriers under 0.20 eV the Fermi level is inside r²SCAN's own conduction band, whose electrons may hold the barrier up", "in its cell the two crystals have mixed, so the interface isn't abrupt: the barrier there is that of the mixed layer found, and not of the contact's own crystal and face, and the interface energy includes the heat of that reaction, as far as this thin cell and short search let it go", "the search could add or remove atoms at the chemical potentials given, as if from a reservoir, and the interface energy includes what that gained; had the two crystals been their only source, with pure elements left over, the same cells would give −0.50 J/m², or less if those elements reacted in turn", "in cell 1 the thin contact has sheared, changed its structure or lost its order, as most atoms in its middle have left its crystal's sites, and the interface energy includes what that gained", "the calculated gap is 0.2 to 0.4 eV narrower than the measured one"]}, "run_times": ["structure search with the learned potential PET-MAD (130 atoms): 504 s on 16 vCPUs (AMD EPYC).", "r²SCAN relaxation in our DFT code (130 atoms): 240 s on 16 vCPUs (AMD EPYC).", "r²SCAN single point in our DFT code (130 atoms): 247 s on 60 vCPUs (AMD EPYC)."]}